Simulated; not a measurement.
{"material": "anatase TiO₂ with 1 Al for Ti and 1 V for Ti in 8 formula units, in the lowest arrangement found, stress-free", "wanted": "its permittivity, soft modes and gap, as a capacitor's dielectric", "series": ["anatase TiO₂ with 1 Al for Ti in 8 formula units, made neutral, in the lowest arrangement found, stress-free: what makes it neutral changes", "anatase TiO₂ with 1 Al for Ti and 1 M for Ti in 8 formula units, in the lowest arrangement found, stress-free: M changes", "anatase TiO₂ with n times 1 Al for Ti and 1 V for Ti, in the lowest arrangement found, stress-free: the share changes", "anatase TiO₂ with 1 M for Ti and 1 V for Ti in 8 formula units, in the lowest arrangement found, stress-free: M changes"], "method": "Plane-wave PAW DFT in VASP 6.6.1 (a patched build, r10), at 0 K and without spin, in a neutral periodic cell, Ti₆AlVO₁₆. It has a cutoff of 600 eV, mostly the GW potentials, a correction for Pulay stress, and 8 k-points, moved a quarter of a step off Γ. The learned potential PET-MAD relaxed all 3 distinct arrangements of the added and missing atoms. It then searched for distortions from 40 shaken starts, and PBEsol relaxed its lowest 3 minima and went on from the lowest. As the cell repeats, its added Al and V atoms form endless sheets of sites under 4 Å apart. Each functional relaxed the atoms and the lattice itself, and went on downhill wherever a vibration at Γ was unstable, alone or with a strain, whose stiffness was taken from the learned potential. So only distortions with this cell's period were tried. Force constants are by central differences: along all 69 directions in PBEsol, and along the soft and polar ones (18 in r²SCAN+rVV10 and 18 in the LDA) in the others, with PBEsol's between the rest. Optical permittivities and Born charges are by perturbation theory, which VASP doesn't have for meta-GGAs. So each permittivity that is labelled r²SCAN+rVV10 has that functional's structure and forces, but PBEsol's optical part and Born charges on that structure. For fields of 1 MV/cm, the atoms are relaxed at fixed strain under the field's forces on their zero-field Born charges, with the symmetry that the field leaves. Gaps are on a finer mesh through Γ. A hybrid's is for the r²SCAN+rVV10 structure, as PBEsol's gap there plus the hybrid's change from it on a coarse mesh. The dielectric-dependent hybrid is PBE0 with its share of exact exchange set to 1 over PBEsol's mean optical permittivity there.", "definitions": "Permittivities are relative and at fixed strain, for one domain with classical ions at 0 K, and have no part from moving walls, hopping defects or carriers. a, b and c are the conventional axes of the ideal anatase structure, as this cell deforms them. Where it shears them, values along a, b and c are along the three perpendicular directions that lie nearest to them. A mean is a third of the trace. A numerical range is for every force constant being 0.1 eV/Å² stiffer or softer, and a permittivity is given as over a value where a direction that carries a dipole is too flat to resolve. The permittivity between two fields is the change in electric displacement over the change in field, each applied to the relaxed cell. An axis's soft mode is the lowest transverse vibration that gives at least a tenth of the ions' permittivity along it, or else the one that gives most. Where several give about a tenth, a slight change in the forces can change which that is. A negative frequency is an imaginary one. A polar distortion is one that allows a polarisation which the ions on their ideal sites wouldn't, and may be only a dopant's off-centring. Shifts are from the nearest ideal sites, less the anions' mean shift. Their polarisation has no part from the electrons, and includes that of the atoms that move around a dopant or vacancy, which isn't ferroelectricity. Space groups hold within 0.012 Å, and coordinations are Hoppe's effective ones. A cell's framework is the bonds of the cations on Ti's sites, up to 1.3 times each one's mean length. The cell counts as its phase while it keeps most of the ideal framework's bonds, gains few others, and keeps roughly its shape, so it may be tilted, distorted, or rebuilt around a dopant.", "known_errors": ["Against measurements, where the first method is judged by marks that were set beforehand. In these checks alone, a cell with any polar distortion counts as having a 1/ε of 0, since none of the measured crystals is ferroelectric.", "1/ε of rutile, anatase, SnO₂ and GeO₂ at room temperature, in r²SCAN+rVV10, PBEsol and the LDA: 7 values are off by a mean 27%, 31% and 21%, or with signs −23%, −31% and −19% (mark 20%). That misses.", "1/ε of rutile, titanates and BaZrO₃ under 50 K, in r²SCAN+rVV10, PBEsol and the LDA: 6 values are off by a mean 32%, 49% and 31%, or with signs −27%, −49% and −2.7% (mark 20%). That misses.", "1/ε between undoped oxides or their axes, in r²SCAN+rVV10, PBEsol and the LDA: 20 changes are off by 23%, 24% and 26% of their mean size (mark 50%); the sign is right in 20, 20 and 20 of 20 (mark 80%). That passes. Scored again afterwards, with each polar cell's own permittivity: 20 changes are off by 24%, 26% and 26% of their mean size; the sign is right in 20, 19 and 20 of 20.", "1/ε with doping or alloying, in rutile, perovskites and MgO, where Al in rutile has only a sign, in r²SCAN+rVV10, PBEsol and the LDA: 7 changes are off by 132%, 122% and 136% of their mean size (mark 50%); the sign is right in 8, 5 and 7 of 10 (mark 80%). That misses. Scored again afterwards, with each polar cell's own permittivity: 7 changes are off by 62%, 72% and 63% of their mean size; the sign is right in 8, 6 and 7 of 10.", "SrTiO₃'s permittivity between ±1 MV/cm at room temperature, from a fit that is probably extrapolated, and which of two directions in rutile a field lowers more, in r²SCAN+rVV10, PBEsol and the LDA: 1 value is off by 39%, 54% and 17%, or with signs 39%, 54% and 17% (mark 30%); the sign is right in 1, 1 and 1 of 1 (mark 100%). That misses.", "Undoped oxides' soft modes at room temperature, in r²SCAN+rVV10, PBEsol and the LDA: 11 values are off by a mean 17%, 27% and 15%, or with signs −14%, −27% and −9% (mark 15%). That misses.", "Undoped oxides' lattice constants at room temperature, in r²SCAN+rVV10, PBEsol and the LDA: 12 values are off by a mean 0.2%, 0.3% and 1.2%, or with signs −0.2%, −0.3% and −1.2% (mark 0.5%). That passes.", "Undoped oxides' optical permittivity, which for the first method is PBEsol's on its structure, in r²SCAN+rVV10, PBEsol and the LDA: 7 values are off by a mean 15%, 16% and 15%, or with signs 15%, 16% and 15% (mark 10%). That misses.", "Undoped oxides' gaps, mostly optical ones, in HSE06, the dielectric-dependent hybrid, r²SCAN+rVV10, PBEsol and the LDA: 18 values are off by a mean 8%, 6%, 29%, 42% and 40%, or with signs −2.6%, 3.0%, −29%, −42% and −40% (mark 10%); 11 changes are off by 38%, 20%, 38%, 48% and 43% of their mean size (mark 50%); the sign is right in 10, 11, 10, 9 and 10 of 11 (mark 80%). That passes.", "A ferroelectric cell's permittivity is that of one frozen domain. So a dopant or strain that makes it more polar can lower it here, and yet raise it at room temperature, by bringing the Curie point nearer. No such permittivity has a check against measurements.", "A finer k-mesh moved a soft mode's force constant by up to 0.1 eV/Å² in rutile, anatase and SrTiO₃, which is about 3% of a permittivity of 100, and 30% of one of 1,000. Equivalent axes can differ by as much. Four cases were repeated whole on finer meshes, which moved their gaps by under 1%.", "In the first 63 repeats in Quantum ESPRESSO, with other potentials, PBEsol's 1/ε differed by a median 3%. Soft crystals differed more: KTaO₃'s permittivity was about 330 here and 2,500 there, and BaO's 109 and 75.", "A doped cell is one arrangement, and not an average over them. So the arrangement, and the cell's shape, can decide the sign of a change, and of a trend with the share.", "The learned potential slightly favours polar forms. Of the first 135 cells that were searched again from another seed, two ended lower, by 1 and 4 meV per formula unit. "], "doubts": ["Some of these results are doubtful; see the notes after them."], "static_permittivity_along_a_b_c": {"r²SCAN+rVV10": [66.1, 66.1, 34.7], "PBEsol": [120, 120, 37.2], "LDA": [71.6, 71.6, 31.8]}, "mean_static_permittivity": {"r²SCAN+rVV10": 55.6, "PBEsol": 92.6, "LDA": 58.4}, "principal_static_permittivities": {"r²SCAN+rVV10": [30.7, 54.8, 81.3], "PBEsol": [33.9, 96.8, 147], "LDA": [31.8, 71.6, 71.6]}, "optical_permittivity_along_a_b_c": {"PBEsol on the r²SCAN+rVV10 structure": [6.68, 6.68, 6.37], "PBEsol": [6.72, 6.72, 6.42], "LDA": [6.78, 6.78, 6.45]}, "along b (the most polarisable axis in PBEsol)": {"static_permittivity's_numerical_range": {"r²SCAN+rVV10": [61.8, 72.8], "PBEsol": [98.6, 182], "LDA": [66.7, 79.4]}, "permittivity_between_fields_of_±1_MV_per_cm": {"r²SCAN+rVV10": 98.8, "PBEsol": 95.0, "LDA": 65.7}, "polarisation_gained_in_each_field_uC_per_cm2": {"r²SCAN+rVV10": [4.78, 12.53], "PBEsol": [6.15, 10.51], "LDA": [5.73, 5.73]}, "energy_stored_in_each_field_J_per_cm3": {"r²SCAN+rVV10": [2.27, 4.14], "PBEsol": [2.73, 3.54], "LDA": [2.74, 2.74]}}, "soft_mode_along_a_b_c_per_cm": {"r²SCAN+rVV10": [54, 54, 54], "PBEsol": [39, 39, 217], "LDA": [57, 57, 221]}, "its_share_of_the_ions'_permittivity": {"r²SCAN+rVV10": [0.22, 0.22, 0.12], "PBEsol": [0.39, 0.39, 0.14], "LDA": [0.26, 0.26, 0.17]}, "the_cell's_lowest_and_highest_optical_vibration_per_cm": {"PBEsol": [39, 823]}, "gap_eV": {"r²SCAN+rVV10": 1.99, "PBEsol": 1.74, "LDA": 1.71, "HSE06": 3.1, "dielectric-dependent hybrid": 3.0}, "dielectric-dependent_hybrid's_share_of_exact_exchange": 0.152, "space_group": {"r²SCAN+rVV10": "P2, with a polar distortion", "PBEsol": "P2, with a polar distortion", "LDA": "P-42m"}, "a_b_c_A": {"r²SCAN+rVV10": [3.742, 3.742, 9.456], "PBEsol": [3.735, 3.735, 9.512], "LDA": [3.705, 3.705, 9.43]}, "angles_deg": {"r²SCAN+rVV10": [89.7, 89.7, 90.0], "PBEsol": [89.8, 89.8, 90.0], "LDA": [90.0, 90.0, 90.0]}, "volume_per_formula_unit_A3": {"r²SCAN+rVV10": 33.09, "PBEsol": 33.17, "LDA": 32.37}, "mean_polar_shift_of_Ti_along_a_b_c_A": {"r²SCAN+rVV10": [0.004, -0.004, 0.0], "PBEsol": [0.002, -0.002, 0.0], "LDA": [0.0, 0.0, 0.0]}, "polarisation_of_the_ions'_shifts_by_formal_charges_uC_per_cm2": {"r²SCAN+rVV10": 3.5, "PBEsol": 2.0, "LDA": 0.0}, "what_explains_them_in_r²SCAN+rVV10": {"by_element": {"Ti": {"mean_bond_A": 1.938, "shortest_bond_A": 1.883, "coordination": 5.9, "largest_shift_A": 0.1, "mean_PBEsol_born_charge_along_a_b_c_e": [6.45, 6.45, 5.71]}, "Al": {"mean_bond_A": 1.901, "shortest_bond_A": 1.86, "coordination": 5.9, "largest_shift_A": 0.06, "mean_PBEsol_born_charge_along_a_b_c_e": [4.25, 4.25, 3.2]}, "V": {"mean_bond_A": 1.863, "shortest_bond_A": 1.796, "coordination": 5.8, "largest_shift_A": 0.11, "mean_PBEsol_born_charge_along_a_b_c_e": [6.08, 6.08, 6.62]}, "O": {"largest_shift_A": 0.11, "mean_PBEsol_born_charge_along_a_b_c_e": [-3.07, -3.07, -2.75]}}, "framework's_bonds": {"ideal": 48, "lost": 0, "new": 0}, "valence_edge": {"over_the_mean_potential_at_the_oxygen_cores_eV": 122.63, "elements'_shares": {"O": 0.96}}, "conduction_edge": {"over_the_mean_potential_at_the_oxygen_cores_eV": 124.62, "elements'_shares": {"V": 0.74, "Ti": 0.13, "O": 0.12}}}, "changes": {"from": "anatase TiO₂, stress-free", "1000 over the mean static permittivity": {"r²SCAN+rVV10": -3.0, "PBEsol": -8.5, "LDA": -5.3, "methods_agree_on_the_sign": "yes"}, "the permittivity between fields of ±1 MV/cm along the most polarisable axis": {"r²SCAN+rVV10": 41.5, "PBEsol": 32.4, "LDA": 12.6, "methods_agree_on_the_sign": "yes"}, "the gap, in eV": {"r²SCAN+rVV10": -0.56, "PBEsol": -0.4, "LDA": -0.4, "HSE06": -0.59, "dielectric-dependent hybrid": -0.5, "methods_agree_on_the_sign": "yes"}}, "r²SCAN+rVV10_structure": {"cell_A": [[3.742, 3.742, 0.017], [3.741, -3.741, 0.0], [-0.021, -0.021, -9.456]], "fractional_positions": {"Ti": "0.0000 0.5053 0.5000; 0.5000 0.9971 0.5000; 0.2432 0.2488 0.2479; 0.2490 0.7566 0.7596; 0.7568 0.2488 0.7521; 0.7510 0.7566 0.2404", "Al": "0.0000 0.9892 0.0000", "V": "0.5000 0.4808 0.0000", "O": "0.9960 0.5013 0.2893; 0.0040 0.5013 0.7107; 0.9963 0.0013 0.8034; 0.5027 0.0042 0.2893; 0.2543 0.2536 0.0308; 0.2484 0.2499 0.4544; 0.4973 0.0042 0.7107; 0.0037 0.0013 0.1966; 0.2506 0.7508 0.5433; 0.2543 0.7455 0.9631; 0.5061 0.5017 0.8009; 0.7516 0.2499 0.5456; 0.7457 0.7455 0.0369; 0.7494 0.7508 0.4567; 0.7457 0.2536 0.9692; 0.4939 0.5017 0.1991"}}, "notes_on_the_results": {"doubts": ["In PBEsol a vibration that carries a dipole is so soft that the static permittivity along b (the most polarisable axis in PBEsol) is uncertain by more than 20%.", "The cell has a polar distortion in r²SCAN+rVV10 and PBEsol but not in the LDA, so their static permittivities lie on opposite sides of a polar instability.", "In r²SCAN+rVV10 and PBEsol a field of 1 MV/cm seems to switch the cell to another polarisation or form, which may even lie slightly lower, so the permittivity between the fields includes that jump, and may not be reversible.", "In r²SCAN+rVV10 and PBEsol the cell is polar, so its permittivity may be a frozen ferroelectric's, and far from that at room temperature."]}, "run_times": ["a search with the learned potential PET-MAD (24 atoms): 98 s on 16 vCPUs (AMD EPYC).", "PBEsol relaxation in VASP, 4 runs (24 atoms): 287 to 375 s each on 16 vCPUs (AMD EPYC, Intel Xeon).", "PBEsol forces on displaced atoms in VASP, 3 runs (24 atoms): 1,400 to 1,518 s each on 16 vCPUs (AMD EPYC).", "r²SCAN+rVV10 relaxation in VASP (24 atoms): 1,271 s on 16 vCPUs (Intel Xeon).", "PBEsol permittivity and Born charges by perturbation theory in VASP, 2 runs (24 atoms): 616 to 706 s each on 16 vCPUs (AMD EPYC).", "r²SCAN+rVV10 forces on displaced atoms in VASP, 4 runs (24 atoms): 703 to 1,421 s each on 16 vCPUs (AMD EPYC, Intel Xeon).", "r²SCAN+rVV10 relaxation under constant forces in VASP, 4 runs (24 atoms): 422 to 1,270 s each on 16 vCPUs (AMD EPYC).", "r²SCAN+rVV10 levels on a fine mesh in VASP (24 atoms): 740 s on 16 vCPUs (AMD EPYC).", "PBEsol relaxation under constant forces in VASP, 2 runs (24 atoms): 331 to 413 s each on 16 vCPUs (AMD EPYC).", "PBEsol levels on a fine mesh in VASP, 2 runs (24 atoms): 242 to 274 s each on 16 vCPUs (AMD EPYC).", "LDA relaxation in VASP (24 atoms): 252 s on 16 vCPUs (AMD EPYC).", "LDA forces on displaced atoms in VASP (24 atoms): 336 s on 16 vCPUs (Intel Xeon).", "LDA permittivity and Born charges by perturbation theory in VASP (24 atoms): 657 s on 16 vCPUs (Intel Xeon).", "LDA relaxation under constant forces in VASP (24 atoms): 249 s on 16 vCPUs (AMD EPYC).", "LDA levels on a fine mesh in VASP (24 atoms): 405 s on 16 vCPUs (AMD EPYC).", "HSE06 single point in VASP (24 atoms): 637 s on 32 vCPUs (AMD EPYC).", "dielectric-dependent hybrid single point in VASP (24 atoms): 419 s on 32 vCPUs (Intel Xeon)."]}